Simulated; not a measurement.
{"formula": "RbCo2SnCl8", "space_group": "R-3", "property": "magnetic ground state among collinear orders", "method": {"name": "r²SCAN+U+rVV10 (U = 2.3 eV on Co)", "program": "dft", "known_error": "On oxides and halides with a U in our tests, it told rightly whether a magnet has a net moment or is an antiferromagnet in 158 of 184, missed measured ordered moments by 0.3 μB on average, and gave an order to 10 of 11 that really have none. Its competing phases and elements may have used any of our builds. Put on one zero, their energies agreed within 0.13 meV per atom in nine of ten, but about one magnetic run in fifty ended in another state."}, "notes": ["The moments are spins alone, and a site's is that within a sphere whose radius is about 0.4 of its atom's shortest bond.", "A label such as Cl1 counts that element's sites, in the structure's order.", "The values with spin–orbit coupling rest on a further run, with no atom moved and the spins started along c. All the others leave it out.", "In our tests on five chlorides and bromides, the gap in r²SCAN with a U was up to 1.5 eV too narrow."], "caution": "Some of these results are doubtful; see the notes after them.", "values": {"magnetic_order": "ferromagnetic", "kind_of_order_is_decided_in_this_method": false, "net_moment_μB_per_formula_unit": 5.0, "magnetisation_T": 0.19, "site_moments_μB": {"Co": 2.52, "Sn": -0.23, "Cl1": 0.06, "Cl2": -0.04}, "with_spin_orbit": {"sizes_of_spin_moments_μB": {"Co": 2.52, "Sn": 0.23}, "net_spin_moment_μB_per_formula_unit": 5.0}, "without_it_on_the_same_k_points": {"sizes_of_spin_moments_μB": {"Co": 2.52, "Sn": 0.23}, "net_spin_moment_μB_per_formula_unit": 5.0}, "list_of_orders": [{"order": "spins opposed in none of the Co–Co pairs at 5.79 Å and all at 5.83 Å", "energy_meV_per_magnetic_atom": -0.1}, {"order": "parallel spins", "energy_meV_per_magnetic_atom": 0}, {"order": "spins opposed in 2/3 of the Co–Co pairs at 5.79 Å and 2/3 at 5.83 Å", "energy_meV_per_magnetic_atom": 20}, {"order": "spins opposed in 2/3 of the Co–Co pairs at 5.79 Å and 1/3 at 5.83 Å", "energy_meV_per_magnetic_atom": 20}, {"order": "spins opposed in all of the Co–Co pairs at 5.79 Å and none at 5.83 Å", "energy_meV_per_magnetic_atom": 65}]}, "structure": {"cell": {"a": 6.315, "c": 27.136}, "sites": [["Rb", "3a", 0, 0, 0], ["Co", "6c", 0, 0, 0.2496], ["Sn", "3b", 0, 0, 0.5], ["Cl", "6c", 0, 0, 0.3307], ["Cl", "18f", -0.0165, 0.3294, 0.4442]], "relaxed_in": "r²SCAN+U+rVV10 (U = 2.3 eV on Co)", "starting_structure": "a calculated one from the Alexandria database"}, "ground_state": {"method": "r²SCAN+U+rVV10", "program": "dft", "energy_above_hull_meV_per_atom": 127}, "notes_on_the_results": {"notes": ["By their coarse meshes of k-points, the list's energies can be several meV off.", "The magnetic order is undecided, since the lowest states are too close to rank with confidence. One of them has opposed spins and no net moment, and the values are for another.", "No state is clearly lower than this one, of those found from nine collinear starts. The list's distances and energies, per Co, are from rougher runs with fewer k-points, on the structure relaxed from parallel spins. With the full k-points, and relaxed only where that promised a gain, the best other state lies 0.1 meV per Co lower. That is so slight that parallel spins are shown by convention. The best other state turns over less often than the simplest orders do, as with two layers up and two down, or unevenly, as with one spin in four. Against parallel spins, the lowest of the simplest lies at +18.7 meV per Co with the full k-points. The list leaves out further states, from +64 up. In the list, the state at +65 is a metal.", "The electrons with a U may settle in several states, and this is the lowest that a search found in this cell."]}}